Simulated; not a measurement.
{"formula": "CsIClF", "space_group": "R3m", "property": "orbital make-up of the electronic states", "method": {"name": "r²SCAN+rVV10, with Löwdin's projections of the states", "program": "our DFT code", "known_error": "In our tests on 61 crystals, our DFT code and VASP agreed within 0.05 eV on a centre and 1 point on a share nine times in ten, but another choice of orbitals often changes a share by 10 to 60% of itself, and typically moves a centre by 0.1 eV, or by 0.3 for an early metal's d and 0.7 for a metal's p."}, "notes": ["Our DFT code projects the states on free atoms' orbitals, made orthogonal by Löwdin's method, and our own script averages over energy, so counts and shares are approximate.", "A shell's centre is the mean energy of the middle 80% of its filled states, over all its element's atoms, and its marks are the means around their 10% and 90% points. Its count includes its share of the bonds, so a formally empty shell has one too.", "What a shell has below the lowest energy that is counted, as in the 2s bands of N, O and F, is left out, so its count can be short.", "Energies are from the valence-band top, and states are counted down to −12 eV, or −17 for Cs 5p. A shell may have gaps between its marks, so its centre is a mean and needn't be a level. Weight in a distant band can pull a mark far out, and the centre too.", "The shares of the highest filled and the lowest empty state are means over any states that are degenerate with them. Those within 0.3 eV can differ, since a flatter band nearby can outweigh that state.", "The rest of the states lies in shells that aren't named, such as most elements' outer s, or in no orbital, as between the atoms. Most metals' empty p shells aren't projected on, so their neighbours' counts and shares take in part of that weight.", "The empty d shell of Cs isn't projected on, so the other atoms' shares take in part of that weight.", "These states are calculated without spin–orbit coupling, which would split Cs 5p and I 5p.", "The remaining notes are on the crystal's structure and ground state.", "The gap of a halide in r²SCAN+rVV10 is typically 25 to 35% too narrow, by our tests.", "With spin–orbit coupling a gap in r²SCAN+rVV10 is usually too narrow, so it needn't be nearer the real one than the gap without."], "structure": {"cell": {"a": 6.191, "c": 11.202}, "sites": [["Cs", "3a", 0, 0, 0], ["I", "3a", 0, 0, 0.4638], ["Cl", "3a", 0, 0, 0.69], ["F", "3a", 0, 0, 0.2762]], "relaxed_in": "r²SCAN+rVV10", "starting_structure": "a calculated one from the Open Quantum Materials Database"}, "values": {"filled_shells": {"Cs 5p": {"electrons_per_atom": 6.0, "centre_eV": -7.05, "lower_mark_eV": -7.2, "upper_mark_eV": -6.6}, "I 5p": {"electrons_per_atom": 4.5, "centre_eV": -1.62, "lower_mark_eV": -4.9, "upper_mark_eV": -0.2}, "Cl 3p": {"electrons_per_atom": 5.5, "centre_eV": -2.3, "lower_mark_eV": -4.3, "upper_mark_eV": -0.8}, "F 2p": {"electrons_per_atom": 5.6, "centre_eV": -3.46, "lower_mark_eV": -5.3, "upper_mark_eV": -1.9}}, "shares_within_0.3_eV_of_the_valence_band_top_percent": {"I 5p": 64, "Cl 3p": 27, "F 2p": 8, "the rest": 2}, "shares_within_0.3_eV_of_the_conduction_band_bottom_percent": {"I 5p": 58, "Cl 3p": 17, "F 2p": 12, "the rest": 13}, "shares_of_the_highest_filled_state_percent": {"I 5p": 65, "Cl 3p": 27, "F 2p": 8, "the rest": 1}, "shares_of_the_lowest_empty_state_percent": {"I 5p": 52, "Cl 3p": 15, "F 2p": 10, "the rest": 23}}, "ground_state": {"method": "r²SCAN+rVV10", "program": "our DFT code", "energy_above_hull_meV_per_atom": 51, "magnetic_order": "none"}, "notes_on_the_results": {"notes": ["The highest energy at which Cs 5p holds most of the states is −6.91 eV, and the next band begins 1.50 eV above that."]}, "run_times": {"this_property": ["Our DFT code, r²SCAN+rVV10 single point with density of states (4 atoms, 5×5×5 k-mesh, 12×12×12 k-mesh for the density of states): 34 s on 4 vCPUs (Intel Xeon)."]}}